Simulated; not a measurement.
{"title": "A matched pair for the selective deposition of Mo: Mo(NtBu)₂(NMe₂)₂, with no inhibitor, on TaN(100) and on SiO₂", "precursor": "Mo(NtBu)₂(NMe₂)₂ [bis(tert-butylimido)bis(dimethylamido)molybdenum]", "co-reactant": "H₂ [hydrogen]", "series": ["Selective deposition: Mo(NtBu)₂(NMe₂)₂ [bis(tert-butylimido)bis(dimethylamido)molybdenum], with no inhibitor, on two surfaces. The first is each member in turn, and the second is amorphous SiO₂ with 4.1 OH per nm²", "Selective deposition: each precursor, with no inhibitor, on two surfaces. The first is bare cubic TaN(100), distorted, and the second is amorphous SiO₂ with 4.1 OH per nm²"], "method": "Plane-wave PAW DFT, on periodic slabs. Learned potentials quenched any glass and proposed the poses and paths, and r²SCAN+rVV10 refined the lowest, so it gives the structures, bond lengths and charges. The other functionals' energies are single points on those structures, with hybrids only where the slab has a gap. A lower pose or path may exist, and only a few sorts of first reaction were searched.", "known_errors": "Such calculations failed our test of whether they predict a measured selectivity. A kinetic rule, which we fixed beforehand, turned their energies into a call of growth on one surface, on the other, or with no selectivity. It was right for 22 of 50 published cases (44%), where always saying “no selectivity” is right for 25. Of the 25 selective cases it got 6 and had 3 backwards, and it called 9 of the other 25 selective. Where all the functionals agreed it was right for 19 of 38. On 24 further cases it got 11, as does that same guess. This tests the slabs, the energies and that rule together, and says nothing of any one energy's accuracy. The simpler comparisons of rates that are given here weren't tested themselves, and neither they nor the methods' agreement should be read as a forecast of whether or where a film grows. Each surface is one small, ideal patch, which is taken to stay as it is. A rate is that of the most reactive site that was found, however scarce, so a face with few such sites can seem as reactive as one with many. Steps, grain boundaries, dirt, later reactions, the precursor's decomposition in the gas and the growth of nuclei are left out, so a ratio of first steps' rates isn't a film's selectivity. This method's transition states missed our check against measurements: r²SCAN+rVV10 put 18 of 19, mostly of small molecules on silicon and metals, lower against the gas than experiments do, and was off by 0.38 eV on average (76% of their mean size, or 3.7 decades in a rate at 250 °C), and rev-vdW-DF2 by 0.30 eV (59%). A second check judged r²SCAN+rVV10's mean errors by pass marks that we fixed beforehand. Its measurements are mostly of small molecules, and its desorptions mostly of weakly bound ones, near 200 K. The 55 free-energy barriers to desorption from metals were 22% off, mostly too high, which passes, but is no better than guessing one value for all (rev-vdW-DF2 was 30% off, mostly too low, and misses). Without Au and Ag r²SCAN+rVV10's error is 32%, which would miss. The 31 on bare oxides and graphite were 18% off, which passes (rev-vdW-DF2 was 29% off, and misses). The 20 prefactors of desorption were 1.5 decades off, mostly too high, which only just passes, but is no better than guessing one value for all. The 16 free-energy barriers to a first reaction on metals were 26% off, mostly too low, which misses (rev-vdW-DF2 was 26% off, mostly too low, and misses). The 14 free-energy barriers to a layer's decomposition on metals were 51% off, mostly too high, which misses, and is no better than guessing one value for all (rev-vdW-DF2 was 50% off, and misses). The worst was four times too high, in a perfect layer that left its fragments no free site, and 3 more layers gave no value. The 10 chances that a precursor reacts at a collision were 4.2 decades off, too high in 8, which misses, and is no better than guessing one value for all (rev-vdW-DF2 was 4.0 decades off, too high in 8, and misses). About half of those references are our estimates from the dose that saturates a face, whereas the calculation is for its best site. The 12 chances that H₂ or CH₄ reacts at a collision with a metal were 1.6 decades off, too high in 12, which passes (rev-vdW-DF2 was 1.0 decades off, too high in 10, and passes). The 43 full layers' densities were 27% off, which misses. On metals the outcome was right for 42 of 43 molecules that react on heating, and 18 of 27 that leave whole, which misses. Another 5 of its slowest cases hadn't ended. No rate was checked for a precursor of Mo, Ru or Hf, on a native oxide, or for any precursor on a layer. The TaN(100) slab isn't in its lowest form. The values here count from the slab as it was prepared, unless they say otherwise. We didn't test whether a state has taken a lower form. Our TaN(100) has only three planes, which may be too few. The SiO₂ slab isn't in its lowest form. The values here count from the slab as it was prepared, unless they say otherwise.", "definitions": "Energies are electronic ones, in eV, with no zero-point term. A binding energy, a top and a reaction energy count from the surface and the molecule apart, and are negative where they lie lower. A reaction's top is its highest saddle, or what stands in for one, and its products may lie higher still. Its barrier is that top above the whole molecule's bound state, as it's given. No barrier was searched between that state and the gas or a path's start, so the desorption barrier is taken as the binding's size. A reaction's values are those of the site where its path was followed, and its product may lie lower at another. A table of the fastest reaction's rates takes each method's own fastest at each temperature. A star marks what is bound to the surface, and ·H a molecule or ligand that has taken up a hydrogen.", "rates": {"about": "Rates are by transition-state theory, from each named method's energies on r²SCAN+rVV10's structures, with a value for each temperature. The spread is the range of the methods' logarithms. rev-vdW-DF2 and optB88-vdW are close kin, so their agreement shows little. Gases are ideal, with their translation, rigid rotation, symmetry number and spin. Calculated vibrations are r²SCAN+rVV10's harmonic ones, of the whole molecule and of the surface's light atoms that it engages. A small imaginary one counts as real, and any under 50 cm⁻¹ is raised to that. Estimated vibrations come from a rule of ours, which turns a gas's rigid motions into soft vibrations and is fitted to calculated ones, so their prefactors are only typical ones. On 919 calculated states, most of them outside that fit, it misses the free energy's thermal part by 12% on average (about 13-fold in a rate at 280 °C), and by far more with bulky ligands, so it's shifted to match a like calculated state where there is one. Where H₂ meets a precursor's fragment, the estimate for a top or an added product is instead the median of the like calculated ones, which misses those by 7% on average. Every site is taken to cover 0.2 nm², to match the calculated one, to ignore its neighbours and to trap each molecule that strikes it while it's empty. Desorption follows from that by detailed balance. “At once” marks a constant over kT/h, about 10¹³ s⁻¹, where this theory fails and no spread is given. A reaction's rate is how fast an unreacted site is converted for good, if that were its only reaction. A product can fall back until its by-product leaves, or until a further step uses it up, which is assumed to take a second. Only the time that a site spends unreacted is counted, so a rate can exceed that step's. A reaction with no barrier, whose product lies below the bound molecule, is taken straight from the gas, with no wait as that molecule, so its rate is an upper limit. An H atom that splits off an arriving molecule on a metal is assumed not to return. The rate includes the wait for a molecule, so it can't exceed the collisions, and methods that all reach that limit may still differ on the barrier. Tunnelling, other conformers and a weakly bound molecule's free gliding are left out, so the spread isn't the whole error. These are single steps on an ideal face, and not rates of growth.", "celsius": [150, 250, 350], "pressures_Pa": {"precursor": 10, "co-reactant": 100}}, "surfaces": {"TaN(100)": {"is": "bare cubic TaN(100), distorted", "note": "Real cubic TaN has vacancies. This perfect, thin slab distorts, which lifts one top N in four and lowers the energy by about 0.17 eV for each top Ta. That pattern is this cell's, not a measured one, and an adsorbate can change it.", "work_function_eV": {"r²SCAN+rVV10": 3.34}}, "SiO₂": {"is": "amorphous SiO₂ with 4.1 OH per nm²", "note": "This is one patch of 1.5 nm² of one glass, whose sites differ from each other and from other patches'. It has strained small rings, and hollows about 5 Å deep.", "slab's_band_edges_from_the_vacuum_eV": {"r²SCAN+rVV10": {"highest_filled": -8.15, "lowest_empty": -1.93}, "HSE06-D3(BJ)": {"highest_filled": -9.09, "lowest_empty": -1.75}}}}, "precursor_on_the_clean_surfaces": {"SiO₂": {"cell": "1.45 nm², 101 atoms before the gas, 1×1 k-points and 540 eV", "whole_molecule": {"held_by": "2 hydrogen bonds between its N and the face's H", "shortest_distances_Å": {"its N to the face's H": 1.77}, "bader_charge_of_the_bound_molecule_e": 0.15, "binding_energy_eV": {"r²SCAN+rVV10": -1.36, "rev-vdW-DF2": -1.24, "optB88-vdW": -1.6, "HSE06-D3(BJ)": -1.43, "ωB97M-V": -1.3, "spread": "0.36 eV (26%)"}, "vibrations": "calculated", "desorption": {"log10_prefactor_per_second_at_250_C": 21.2, "log10_rate_constant_per_second": {"r²SCAN+rVV10": [6.0, 8.9, 10.9], "rev-vdW-DF2": [7.5, 10.1, 11.9], "optB88-vdW": [3.1, 6.6, 8.9], "HSE06-D3(BJ)": [5.2, 8.3, 10.3], "ωB97M-V": [6.7, 9.5, 11.4], "spread": [4.4, 3.5, 3.0]}}}, "fastest_reaction_by_r²SCAN+rVV10_at_250_C": {"equation": "O–H* + Mo(NtBu)₂(NMe₂)₂ → O–Mo(NtBu)₂(NMe₂)* + HNMe₂", "doubts": ["Some of these results are doubtful; see the notes after them."], "sort": "exchange of its NMe₂ with the face's O–H", "reaction_energy_with_the_by_product_in_the_gas_eV": {"r²SCAN+rVV10": -1.48, "rev-vdW-DF2": -1.34, "optB88-vdW": -1.65, "HSE06-D3(BJ)": -1.62, "ωB97M-V": -1.53, "spread": "0.31 eV (21%)"}, "desorption_barrier_of_the_by_product_eV": {"r²SCAN+rVV10": 0.76, "rev-vdW-DF2": 0.64, "optB88-vdW": 0.73, "HSE06-D3(BJ)": 0.6, "ωB97M-V": 0.75, "spread": "0.16 eV (21%)"}, "vibrations": "calculated", "notes_on_the_results": {"doubts": ["No barrier was found on the path to its product, so its rate is an upper limit."]}}, "other_reactions": [{"equation": "O–H* + Mo(NtBu)₂(NMe₂)₂ → O–Mo(NtBu)(NHtBu)(NMe₂)₂*", "doubts": ["Some of these results are doubtful; see the notes after them."], "r²SCAN+rVV10": {"reaction_energy_eV": -1.75}, "notes_on_the_results": {"doubts": ["At 250 °C its product mostly falls back.", "Another proposed path, which might be lower, came to nothing in DFT."]}}]}}, "co_reactant_on_the_clean_surface": {"TaN(100)": {"cell": "1.54 nm², 96 atoms before the gas, 3×3 k-points and 510 eV", "doubts": ["Some of these results are doubtful; see the notes after them."], "whole_molecule": {"held_by": "no bond or hydrogen bond, going by distances", "shortest_distances_Å": {"its H to the face's Ta": 2.24}, "bader_charge_of_the_bound_molecule_e": 0.0, "binding_energy_eV": {"r²SCAN+rVV10": -0.19, "rev-vdW-DF2": -0.08, "optB88-vdW": -0.08, "spread": "0.11 eV (58%)"}, "vibrations": "calculated", "desorption": {"log10_rate_constant_per_second": {"r²SCAN+rVV10": ["at once", "at once", "at once"], "rev-vdW-DF2": ["at once", "at once", "at once"], "optB88-vdW": ["at once", "at once", "at once"]}}}, "fastest_reaction_by_r²SCAN+rVV10_at_250_C": {"equation": "H₂ → H* + H*, on the face's metal atoms", "doubts": ["Some of these results are doubtful; see the notes after them."], "sort": "scission of its H–H bond on the face's metal atoms", "lengths_at_its_top_Å": {"H–H, parting": 1.07}, "bader_charge_of_the_gas's_atoms_at_its_end_e": -0.92, "barrier_eV": {"r²SCAN+rVV10": 0.33, "rev-vdW-DF2": 0.38, "optB88-vdW": 0.4, "spread": "0.07 eV (21%)"}, "top_eV": {"r²SCAN+rVV10": 0.13, "rev-vdW-DF2": 0.3, "optB88-vdW": 0.32, "spread": "0.19 eV (146%)"}, "reaction_energy_eV": {"r²SCAN+rVV10": -1.17, "rev-vdW-DF2": -0.83, "optB88-vdW": -0.94, "spread": "0.34 eV (29%)"}, "vibrations": "calculated", "log10_prefactor_per_second_at_250_C": 12.2, "notes_on_the_results": {"doubts": ["By r²SCAN+rVV10 at 250 °C its H could return within a second, so its rate holds only if that H is carried off."]}}, "log10_rate_of_the_fastest_reaction_per_site_per_second": {"r²SCAN+rVV10": [2.4, 2.7, 2.9], "rev-vdW-DF2": [0.4, 1.1, 1.5], "optB88-vdW": [0.2, 0.9, 1.4], "spread": [2.2, 1.8, 1.5]}, "other_reactions": [{"equation": "H₂ → H* + H*, with one H going to the face's N", "r²SCAN+rVV10": {"top_eV": 0.4, "reaction_energy_eV": -0.54}, "notes_on_the_results": {"doubts": ["At 250 °C its product mostly falls back."]}}], "notes_on_the_results": {"doubts": ["The single point of the bound molecule has a force of 0.13 eV/Å, where the run that made its structure had 0.02. That run had no spin, and the single point has moments."]}}}, "co_reactant_on_what_the_precursor_leaves_at_250_C": {"SiO₂": {"the_fragment": "It's the product of O–H* + Mo(NtBu)₂(NMe₂)₂ → O–Mo(NtBu)₂(NMe₂)* + HNMe₂. The fragment is taken as given. By r²SCAN+rVV10 at 250 °C and 10 Pa it forms at 10^4.1 s⁻¹ for each site. An atom that is called the face's may be the fragment's.", "cell": "1.45 nm², 138 atoms before the gas, 1×1 k-points and 540 eV", "whole_molecule": {"held_by": "no bond or hydrogen bond, going by distances", "shortest_distances_Å": {"its H to the face's Si": 3.31}, "bader_charge_of_the_bound_molecule_e": 0.0, "binding_energy_eV": {"r²SCAN+rVV10": -0.06, "rev-vdW-DF2": -0.07, "optB88-vdW": -0.1, "HSE06-D3(BJ)": -0.09, "ωB97M-V": -0.08, "spread": "0.04 eV"}, "vibrations": "calculated", "desorption": {"log10_prefactor_per_second_at_250_C": 12.5, "log10_rate_constant_per_second": {"r²SCAN+rVV10": [12.9, 12.8, 12.8], "rev-vdW-DF2": [12.8, 12.7, 12.7], "optB88-vdW": [12.4, 12.4, 12.4], "HSE06-D3(BJ)": [12.5, 12.5, 12.5], "ωB97M-V": [12.6, 12.6, 12.6], "spread": [0.5, 0.4, 0.4]}}}, "fastest_reaction_by_r²SCAN+rVV10_at_250_C": {"equation": "Mo(NtBu)₂(NMe₂)* + H₂ → MoH(NtBu)₂* + HNMe₂", "sort": "transfer of its hydrogen to the fragment's NMe₂", "lengths_at_its_top_Å": {"H–H, parting": 0.97, "H–N, forming": 1.46, "Mo–H, forming": 1.89}, "barrier_eV": {"r²SCAN+rVV10": 1.22, "rev-vdW-DF2": 1.27, "optB88-vdW": 1.3, "HSE06-D3(BJ)": 1.25, "ωB97M-V": 1.34, "spread": "0.12 eV (10%)"}, "top_eV": {"r²SCAN+rVV10": 1.17, "rev-vdW-DF2": 1.2, "optB88-vdW": 1.2, "HSE06-D3(BJ)": 1.16, "ωB97M-V": 1.26, "spread": "0.10 eV (9%)"}, "reaction_energy_with_the_by_product_in_the_gas_eV": {"r²SCAN+rVV10": 0.88, "rev-vdW-DF2": 0.88, "optB88-vdW": 0.93, "HSE06-D3(BJ)": 0.7, "ωB97M-V": 0.62, "spread": "0.31 eV (35%)"}, "desorption_barrier_of_the_by_product_eV": {"r²SCAN+rVV10": 1.06, "rev-vdW-DF2": 0.93, "optB88-vdW": 1.07, "HSE06-D3(BJ)": 0.96, "ωB97M-V": 1.06, "spread": "0.14 eV (13%)"}, "vibrations": "calculated", "log10_prefactor_per_second_at_250_C": 10.2}, "log10_rate_of_the_fastest_reaction_per_site_per_second": {"r²SCAN+rVV10": [-10.7, -8.0, -6.1], "rev-vdW-DF2": [-11.1, -8.3, -6.4], "optB88-vdW": [-11.1, -8.3, -6.4], "HSE06-D3(BJ)": [-10.7, -7.9, -6.0], "ωB97M-V": [-11.9, -8.9, -6.9], "spread": [1.2, 1.0, 0.9]}, "other_reactions": [{"equation": "Mo(NtBu)₂(NMe₂)* + H₂ → MoH(NtBu)(NHtBu)(NMe₂)*", "doubts": ["Some of these results are doubtful; see the notes after them."], "r²SCAN+rVV10": {"top_eV": 1.37, "reaction_energy_eV": 0.03}, "notes_on_the_results": {"doubts": ["At 250 °C its product mostly falls back.", "Its reaction energy is that of a lower form of the product, to which no way was calculated."]}}]}}, "comparison": {"about": "These are calculated steps on ideal slabs, and no forecast of whether or where a film grows, even where the methods agree. A rule that we built on such steps called 22 of 50 published cases of selective deposition rightly (44%), where always saying “no selectivity” gets 25. What follows comes from the same states as the rates above. The precursor's uptake is how often an empty site gains it for at least a second. Where the bound molecule stays that long, every collision is assumed to count, less any that a calculated saddle before that state turns back. Otherwise it's the collisions times the chance of its likeliest reaction that leaves its central atom there. It has a range where a product can fall back or carry that atom off, or where the whole molecule, if it ignored its neighbours, would fill most sites but leaves within a second, as the further step that uses that state up takes a second or no time. Where r²SCAN+rVV10 has a by-product leave within that second, its calculated exit is the further step, and gives no range.", "log10_of_the_precursor's_uptake_on_TaN(100)_over_that_on_SiO₂": {"r²SCAN+rVV10": [0.0, 0.0, 0.0], "rev-vdW-DF2": [0.0, 0.0, 0.0], "optB88-vdW": [0.0, 0.0, 0.0], "spread": [0.0, 0.0, 0.0]}, "at_250_C": "By r²SCAN+rVV10, on TaN(100) the precursor binds by 6.7 eV and stays, and is assumed to be taken up at every collision, which is an upper limit, as any barrier on its way in is left out. On TaN(100) its bound state already has a bond far longer than in the gas, and so is partly reacted. On SiO₂ the precursor is taken up by reacting (O–H* + Mo(NtBu)₂(NMe₂)₂ → O–Mo(NtBu)₂(NMe₂)* + HNMe₂), at about 10^4 s⁻¹. On SiO₂ DFT didn't search for a barrier on the way to that path's start, so the rate may be too high. Its calculated uptake is within tenfold on the two by all 3 methods. It's over 1 s⁻¹ on both by all 3 methods."}, "run_times": {"about": "Measured hours of all the calculations that this pair draws on, most of which other records share. A card is a GPU.", "programs": ["dft", "dft", "PET-MAD-S 1.6.0", "dft-python", "simple-dftd3 1.7"], "r²SCAN+rVV10": {"core_hours": 3666.45}, "rev-vdW-DF2": {"core_hours": 109.6}, "optB88-vdW": {"core_hours": 124.62}, "HSE06-D3(BJ)": {"core_hours": 2.9, "card_hours": 0.08}, "ωB97M-V": {"core_hours": 14.73, "card_hours": 0.17}, "searches, and other runs": {"core_hours": 608.42, "card_hours": 0.12}}}